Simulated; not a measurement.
{"formula": "SrMg2InSi", "space_group": "I4mm", "property": "electric field gradients and quadrupole couplings", "method": {"name": "r²SCAN", "program": "dft", "known_error": "In our tests on 74 crystals, 83 quadrupole couplings of various elements lay typically 10% from the measured ones, and within 25% four times in five, though small ones can be far off."}, "notes": ["The gradients are for atoms at rest. Vzz is the tensor's principal value of largest size. A coupling is the size of eQVzz/h, for the isotope's tabulated quadrupole moment Q (Stone, IAEA, INDC(NDS)-0833, 2021).", "Spin–orbit coupling is left out, which can move the gradients at and beside In. In our tests it moved some heavy elements' by next to nothing, and Bi's in Bi₂Se₃ by over half."], "caution": "Some of these results are doubtful; see the notes after them.", "structure": {"cell": {"a": 4.553, "c": 12.11}, "sites": [["Sr", "2a", 0, 0, 0], ["Mg", "4b", 0, 0.5, 0.2347], ["In", "2a", 0, 0, 0.3859], ["Si", "2a", 0, 0, 0.6054]], "relaxed_in": "r²SCAN", "starting_structure": "a calculated one from the Open Quantum Materials Database"}, "values": {"sites": {"Sr": {"Vzz_1e21_V_per_m2": 1.94, "asymmetry": 0.0, "isotope": "87Sr", "quadrupole_coupling_size_MHz": 14.3, "highest_NQR_line_MHz": 2.38}, "Mg": {"Vzz_1e21_V_per_m2": -0.66, "asymmetry": 0.99, "isotope": "25Mg", "quadrupole_coupling_size_MHz": 3.18, "highest_NQR_line_MHz": 0.843}, "In": {"Vzz_1e21_V_per_m2": -1.96, "asymmetry": 0.0, "Vzz_axis": "along c (towards a neighbouring Si)", "isotope": "115In", "quadrupole_coupling_size_MHz": 36.5, "highest_NQR_line_MHz": 6.08}, "Si": {"Vzz_1e21_V_per_m2": 2.08, "asymmetry": 0.0}}}, "ground_state": {"method": "r²SCAN", "program": "dft", "energy_above_hull_meV_per_atom": 6, "magnetic_order": "none"}, "notes_on_the_results": {"notes": ["By Löwdin's projections, In's p orbital along the axis of Vzz holds 0.94 electrons, and the two across it 1.04 each on average. These counts move charge from anions to cations, so they compare only between sites with like neighbours, and to about 0.03 electron. In our tests an imbalance of under 0.2 electron followed the gradient poorly.", "At Sr, Mg and Si, a coarser mesh of k-points may change the gradient by up to a quarter, or by 0.04 × 10²¹ V/m² where it is small.", "Where the asymmetry is near 1, Vzz's sign and axis say little."]}, "run_times": {"this_property": ["r²SCAN single point with electric field gradients, 2 runs (5 atoms): 21 s (1,600 k-points) and 29 s (3,200 k-points) on 4 vCPUs (AMD EPYC).", "r²SCAN single point (5 atoms, 800 k-points): 19 s on 4 vCPUs (AMD EPYC).", "Together these used 4.6 vCPU-minutes."]}}